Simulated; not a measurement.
{"formula": "TaVNi", "space_group": "Amm2", "property": "optical response and colour of a metal", "method": {"name": "r²SCAN", "program": "dft", "known_error": "In our tests on 21 metals, its reflectance near 633 nm missed the measured one by 4 percentage points in the median, but by 19 to 28 in copper, TiN and AuAl₂, and in an earlier test by 38 in VN."}, "notes": ["The spectrum is that of independent particles, without local fields or spin–orbit coupling. The free electrons' damping isn't calculated, but taken as 0.1 eV. The transitions between bands are smeared by 0.1 eV, and their lifetimes, which would smooth peaks and dips, are left out.", "A reflectance is a flat surface's at normal incidence, and the colour is that of its mirror reflection in daylight. They and ε are means over polarisations. The film is free-standing and has that mean ε, and the sunlight is AM1.5G. The sphere is far smaller than the wavelength, and a value for a range is a mean over photon energy.", "The lowest plasmon is taken as the first energy at which ε₁ rises through zero with an ε₂ under 2, or under 5 if that zero is sharp. The strongest peak of energy loss can lie far higher. Over 8 eV ε₁ often grazes zero, so the plasmon can be many eV wide, and another zero could have counted. Its energy hasn't been tested against measurement."], "values": {"unscreened_plasma_energy_of_free_electrons_eV": 2.02, "least_unscreened_plasma_energy_over_polarisations_eV": 1.68, "polarisation_of_plasmon_and_onset": "along b", "lowest_plasmon_eV": 20.49, "interband_onset_eV": null, "reflectance_percent": {"450 nm": 59, "550 nm": 57, "633 nm": 61, "650 nm": 62}, "permittivity_at_633_nm": {"ε1": -3.2, "ε2": 28}, "interband_ε2": {"0.5 eV": 127, "0.75 eV": 78, "1 eV": 58, "1.25 eV": 43, "1.5 eV": 39, "2 eV": 28, "3 eV": 20, "5 eV": 13}, "plasmonic_quality_−ε1/ε2_at_633_nm": 0.11, "colour_CIELAB": {"L*": 81, "a*": 2, "b*": 0, "C*": 2}, "sunlight_absorbed_by_an_opaque_piece_percent": 36, "daylight_through_a_10_nm_film_percent": 16, "width_of_hyperbolic_range_eV": 0.0, "absorption_of_a_small_sphere_in_water_um2_per_um3": {"400 to 700 nm": 11, "700 to 1350 nm": 3.4}, "mean_interband_ε2_from_800_to_2500_nm": 63}, "structure": {"cell": {"a": 8.008, "b": 4.878, "c": 8.439}, "sites": [["Ta", "4c", 0.1942, 0, 0], ["Ta", "4c", 0.3157, 0, 0.3347], ["V", "2a", 0, 0, 0.4868], ["V", "2b", 0.5, 0, 0.8149], ["V", "4d", 0, 0.2457, 0.2459], ["Ni", "4c", 0.2556, 0, 0.6595], ["Ni", "4e", 0.5, 0.2444, 0.0633]], "relaxed_in": "r²SCAN", "starting_structure": "a calculated one from the Materials Project"}, "ground_state": {"method": "r²SCAN", "program": "dft", "energy_above_hull_meV_per_atom": 12, "magnetic_order": "none"}, "notes_on_the_results": {"notes": ["The free electrons' plasma energy is 2.02 eV (1.7 along a, 2.3 along b and 2.0 along c). The plasmon is given for light polarised along b, where the crystal conducts best. That polarisation's ε₁ first rises through zero at 1.48 eV, but with an ε₂ of 41 that is too damped to count as a plasmon. The lowest zero that is sharp, or has little loss, is the plasmon at 20.49 eV.", "For light polarised along b, the ε₂ of the transitions between bands is already over 1 at 0.3 eV, the lowest energy that is looked at, so no onset is given. A clear window, in which it stays under 1 just above the plasmon, is looked for only where the plasmon lies under 5 eV.", "At 633 nm, by axis, ε is −5.6 + 30i along a, −5.2 + 27i along b and 1.2 + 28i along c. Depending on the polarisation, it reflects 63% along a, 62% along b and 58% along c, a contrast of 5 points.", "The absorption of a small sphere of it in water has no strong, clear peak between 0.5 and 5 eV, but rises to 42 μm² per μm³ by 5 eV. The sphere's plasmon needs ε₁ near −3.5 and a small ε₂.", "From 2.15 eV to 2.79 eV, ε₁ is negative for one polarisation and positive for another, and that is the widest of several such stretches. But to count as hyperbolic it has to be larger in size than ε₂ in both, and no such range is 0.05 eV wide. Within that stretch it comes nearest at 2.37 eV, where ε is −1.1 + 26i along a, −3.4 + 26i along b and 3.2 + 25i along c."]}, "run_times": {"this_property": ["r²SCAN single point with independent-particle optics (12 atoms, 360 k-points, 180-point k-mesh for the optics, 201 bands, k·p interpolation between the k-points): 4.3 min on 4 vCPUs (AMD EPYC)."]}}